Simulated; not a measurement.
{"formula": "K2Hg(SeO3)2", "space_group": "R-3m", "property": "Bader charges", "method": {"name": "r²SCAN, with Bader's analysis of the density", "program": "our DFT code", "known_error": "In our tests on over 100 crystals, our DFT code's and VASP's mean charges of an element differed by 0.01 e in the median, and by about 0.3 e at most, in perchlorates, where our DFT code's match a calculation with all the electrons."}, "notes": ["A Bader charge is not an oxidation state: in a salt it's usually smaller, and in an alloy it also counts how the atoms share the space.", "Our own script averages the atoms' charges, and gives any maximum of the density on a bond between two like atoms of a non-metal or metalloid to those atoms.", "The values leave out spin–orbit coupling.", "The remaining notes are on the crystal's structure and ground state.", "The gap in r²SCAN is typically 20 to 30% too narrow, by our tests."], "values": {"mean_charges_e": {"K": 0.88, "Hg": 1.12, "Se": 1.96, "O": -1.13}, "mean_basin_volumes_Å3": {"K": 19.1, "Hg": 18.3, "Se": 15.8, "O": 15.6}}, "structure": {"cell": {"a": 5.727, "c": 19.205}, "sites": [["K", "6c", 0, 0, 0.1968], ["Hg", "3a", 0, 0, 0], ["Se", "6c", 0, 0, 0.3797], ["O", "18h", 0.155, 0.845, 0.5826]], "relaxed_in": "r²SCAN", "starting_structure": "a calculated one, made by putting other elements into a structure from the Materials Project or the Crystallography Open Database and relaxing it with the learned potential PET-OMat"}, "ground_state": {"method": "r²SCAN", "program": "our DFT code", "energy_above_hull_meV_per_atom": 19, "magnetic_order": "none"}, "run_times": {"this_property": ["Our DFT code, r²SCAN single point with Bader charges (11 atoms, 245 k-points): 16 s on 4 vCPUs (Intel Xeon)."]}}